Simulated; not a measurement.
{"fragment": "CH3CCHC(CH2)O", "formula": "C5H6O", "face": "ScSi(010)", "about": "Part of a network of reactions for the thermal atomic layer deposition of ScSi on itself. The slab was cut from the crystal at rev-vdW-DF2's lattice (a = 3.975, b = 9.870, c = 3.658 Å), and is 7.6 Å thick, with its lowest 50% of atoms held and Sc and Si outermost. In rev-vdW-DF2 it had the lowest surface energy of 26 endings of 9 low-index faces that aren't polar, each in its smallest cell, at chemical potentials midway between those of the film's equilibria with its two neighbouring solids. In rev-vdW-DF2's tests of this slab with Cl, CO and an adatom, a finer k-mesh than the energies' moved an energy of adsorption by up to 0.01 eV (0.6%), a wider cell (where the site was the same) by 0.007 eV (0.3%), and more held layers by 0.02 eV (1.1%), where the percentages are of those energies' mean size. Its low work function can bring the program's warning of density in the vacuum, but 7.5 Å more vacuum moved the energies of HN(CH₃)₂, CH₃ and Br by at most 0.001 eV (0.1% of their binding).", "method": "Plane-wave PAW DFT. rev-vdW-DF2 made the structures and vibrations, from starts that learned potentials proposed, and r²SCAN+rVV10, optB88-vdW and RPBE are single points on those structures. optB88-vdW is close kin to rev-vdW-DF2, so their agreement shows little, and RPBE has no dispersion, so it binds large fragments too weakly. A star marks what is adsorbed. Each fragment is alone in its cell on a clean face, where a film that grows is crowded and rough. Energies are electronic, with no zero-point energy unless they say so. The slab is Sc32Si32, with its lowest 32 atoms held, in a cell of 1.16 nm² by 25 Å, with a dipole correction. Its k-mesh is 2×2 shifted for structures and 3×3 for energies, which are extrapolated from a Gaussian smearing of 0.2 eV. Each energy had a search for lower electronic states. rev-vdW-DF2's also tested for a magnet, and the other methods have spin only where it found one. Free molecules and solids were relaxed in rev-vdW-DF2 too, in cells and meshes of their own, and each method has one cutoff for them and the slab. Atoms count as bonded within 1.22 times the sum of their covalent radii plus 0.1 Å, and hollows of different stacking aren't told apart. Wavenumbers are with the slab held still, so by the reduced mass the stretch of a bond to one of its atoms is too low, by up to about half where that atom is much the lighter.", "search": "The learned potential PET-MAD relaxed 112 starts, which were made by docking it at random sites. It then tried 96 changes to the lowest. Another learned potential relaxed 144 more starts. DFT relaxed 5 of the proposed structures.", "known_errors": ["Against 9 binding energies of H, O and small molecules on Ru, Rh and Ir, derived from measurements, the mean absolute error was 0.33 eV (29% of the mean size) in rev-vdW-DF2, 0.49 (43%) in r²SCAN+rVV10, 0.33 (29%) in optB88-vdW and 0.29 (25%) in RPBE. In rev-vdW-DF2, all of them were too strong. RPBE's error is mostly that of NH₃ and two alkanes, which it binds too weakly or not at all. In rev-vdW-DF2, 7 differences between them of over 0.2 eV (0.61 on average) were 25% off, and 100% had the right sign. So rev-vdW-DF2 missed our pass mark (0.2 eV and 25%, with differences under 50% off and 85% right in sign). Trends between faces are barely tested. No measured case had a halogen, a precursor or a large ligand, or was on Mo or a compound.", "A random 75 early fragments were searched again, about three times as hard and from another seed. In rev-vdW-DF2 that found a state over 0.1 eV lower (3% of a mean formation energy) in 6 of them, by at most 0.8 eV. The larger ones among them had had about 50 to 65 starts on PET-MAD, where later ones have 112."], "first_starts_that_became_something_else_on_PET-MAD": {"CH3CCHCCH2* + O*": 5, "cyclo[C(CH3)CH2C(O)CH]*": 1}, "formation_energy_eV": {"reaction": "5 CH4(g) + H2O(g) → CH3CCHC(CH2)O* + 8 H2(g)", "rev-vdW-DF2": 3.7, "r²SCAN+rVV10": 4.32, "optB88-vdW": 3.42, "RPBE": 5.48, "range": "2.06 eV, 49% of their mean size (0.90 eV without RPBE)", "signs": "agree"}, "in_rev-vdW-DF2": {"bonded": "C to 1 Sc (×2); O to 1 Sc; C to 2 Sc", "bonds_to_the_slab_Å": {"C1–Sc(s)": [2.43], "O5–Sc(s)": [2.0], "C6–Sc(s)": [2.79], "C8–Sc(s)": [2.38, 2.43]}, "own_bonds_Å": {"C1–C4": 1.4, "C4–O5": 1.32, "C4–C6": 1.47, "C6–C8": 1.39, "C8–C9": 1.52}, "bader_charge_e": -1.67, "bader_charges_e": {"C1": -0.29, "C4": 0.62, "O5": -1.22, "C6": -0.15, "C8": -0.51, "C9": -0.03}, "work_function_eV": {"clean": 2.93, "with_it": 3.43}, "d_band_centre_of_the_bonded_atoms_when_clean_eV": 1.38, "largest_move_of_a_slab_atom_Å": 0.32, "wavenumbers_cm-1": "93 96 116 159 195 230 248 266 319 361 393 496 597 615 647 690 814 876 941 985 1000 1024 1239 1263 1310 1357 1374 1413 1432 1462 2601 2900 2909 2969 3016 3105", "poses_and_their_eV_above_it_on_the_structures_mesh": [["C to 1 Sc (×2); O to 1 Sc; C to 2 Sc", 0.0], ["C to 1 Sc; O to 1 Sc; C to 2 Sc", 0.03], ["C to 1 Sc; O to 1 Sc; C to 2 Sc", 0.05]], "structure_Å": "C1 0.00 0.00 2.50; H2 0.98 -0.45 2.66; H3 -0.86 -0.49 2.97; C4 -0.07 1.38 2.26; O5 1.03 2.04 1.92; C6 -1.36 2.07 2.42; H7 -2.00 1.52 3.12; C8 -1.77 3.33 1.99; C9 -3.07 3.75 2.66; H10 -3.22 3.28 3.65; H11 -3.15 4.84 2.77; H12 -3.99 3.50 2.06; Sc(s) -0.34 -0.49 0.14; Sc(s) 2.05 2.18 0.20; Sc(s) -3.08 2.27 0.24; Sc(s) -0.86 4.68 0.25"}, "run_times": ["a search for a fragment's poses with the learned potential PET-MAD (76 atoms): 452 s on 16 vCPUs (AMD EPYC).", "relaxations with a learned potential, and not DFT (76 atoms): 28 s on one shared H100.", "rev-vdW-DF2 relaxation of a slab, 6 runs (64 to 76 atoms): 66 to 790 s each on 16 vCPUs (AMD EPYC, Intel Xeon).", "rev-vdW-DF2 single point on a slab, with a search for lower electronic states, 4 runs (64 to 76 atoms): 26 to 306 s each on 16 vCPUs (AMD EPYC, Intel Xeon).", "r²SCAN+rVV10 single point on a slab, with a search for lower electronic states, 2 runs (64 to 76 atoms): 99 to 135 s each on 16 vCPUs (AMD EPYC).", "optB88-vdW single point on a slab, with a search for lower electronic states, 2 runs (64 to 76 atoms): 34 to 57 s each on 16 vCPUs (AMD EPYC).", "RPBE single point on a slab, with a search for lower electronic states, 2 runs (64 to 76 atoms): 38 to 48 s each on 16 vCPUs (Intel Xeon).", "rev-vdW-DF2 force constants of an adsorbate by finite differences in the DFT code, 2 runs (76 atoms): 576 to 981 s each on 16 vCPUs (Intel Xeon)."]}